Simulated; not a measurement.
{"formula": "ZrFePd6", "space_group": "P4/mmm", "property": "relaxed structure and formation energy", "method": {"name": "r²SCAN", "program": "dft", "known_error": "On magnetic metals in our tests, it missed measured formation enthalpies by 0.08 eV per atom and volumes by 2% on average. Its competing phases and elements may have used any of our builds. Put on one zero, their energies agreed within 0.13 meV per atom in nine of ten, but about one magnetic run in fifty ended in another state."}, "notes": ["A learned potential took the relaxation's first steps, and DFT finished it. No distortion of lower symmetry was looked for, except any that an order of spins or orbitals brings, so the crystal may be unstable against one.", "The hull is built from a list of measured and predicted phases of these elements, in the same method. Most of those were relaxed by a learned potential and then loosely by DFT, which in a few left the potential's cell as it was.", "In our tests the cohesive energies of 22 transition metals missed by 0.4 eV per atom on average, and a compound carries its elements' errors in proportion.", "The states at the Fermi level are averaged over about 0.1 eV.", "A label such as Pd1 counts that element's sites, in the structure's order.", "The formation energy is relative to ω-Zr (lower in r²SCAN than its usual form), ferromagnetic bcc Fe and fcc Pd (ferromagnetic in r²SCAN, unlike the real metal; the moments lower that metal by about 10 meV per Pd atom).", "Our list of phases has no other structure of this formula, so none was compared.", "r²SCAN puts the magnetic metals Cr, Fe and Co too low in energy beside many of their compounds, so one that has been made can seem unstable, most of all where that element is among its competing phases. In our tests, the formation energies of CoSb, Co₂P, Zr₂Co, HfCo₂, FeGe, FeSi and Cr₃Si lay about 0.1 to 0.2 eV per atom above measured ones, but those of Pt's alloys with Cr or Fe (CrPt₃, FePt, FePt₃ and Fe₃Pt) lay about as far below.", "r²SCAN can give a metal moments that are too large, or that the real one lacks, and can choose the wrong order."], "structure": {"cell": {"a": 3.943, "c": 7.833}, "sites": [["Zr", "1a", 0, 0, 0], ["Fe", "1b", 0, 0, 0.5], ["Pd", "1c", 0.5, 0.5, 0], ["Pd", "1d", 0.5, 0.5, 0.5], ["Pd", "4i", 0, 0.5, 0.2575]], "relaxed_in": "r²SCAN", "before_relaxation": {"source": "a calculated one from the Alexandria database", "space_group": "P4/mmm", "cell": {"a": 3.978, "c": 7.893}, "sites": [["Zr", "1a", 0, 0, 0], ["Fe", "1b", 0, 0, 0.5], ["Pd", "1c", 0.5, 0.5, 0], ["Pd", "1d", 0.5, 0.5, 0.5], ["Pd", "4i", 0, 0.5, 0.2578]]}}, "values": {"formation_energy_eV_per_atom": -0.504, "energy_above_hull_meV_per_atom": 0, "cohesive_energy_eV_per_atom": 4.87, "band_gap_eV": 0.0, "states_at_fermi_level_per_eV_per_atom": 0.3, "unenhanced_sommerfeld_coefficient_mJ_per_K2_per_mol_of_atoms": 0.7, "density_g_per_cm3": 10.71, "volume_Å3_per_atom": 15.23, "magnetic_order": "ferromagnetic", "kind_of_order_is_decided_in_this_method": true, "net_moment_μB_per_formula_unit": 4.5, "dimensions_of_bonding": 3, "is_polar": false, "nearest_neighbours_Å": {"Fe–Pd": 2.74, "Pd–Pd": 2.74, "Zr–Pd": 2.79}, "neighbours": {"Zr": "12 Pd (4 at 2.79 and 8 at 2.82 Å) [cuboctahedron]", "Fe": "12 Pd (8 at 2.74 and 4 at 2.79 Å) [cuboctahedron]", "Pd1": "4 Zr at 2.79 Å and 8 Pd at 2.82 Å [cuboctahedron]", "Pd2": "8 Pd at 2.74 Å and 4 Fe at 2.79 Å [cuboctahedron]", "Pd3": "2 Fe at 2.74 Å, 8 Pd (2 at 2.74, 4 at 2.79 and 2 at 2.82 Å) and 2 Zr at 2.82 Å [cuboctahedron]"}, "shortest_distances_of_other_pairs_Å": {"Zr–Fe": 3.92, "Zr–Zr": 3.94, "Fe–Fe": 3.94}, "lowest_mixture_of_other_formulas": [{"formula": "FePd2", "space_group": "I4/mmm", "share_of_atoms": 0.375, "formation_energy_eV_per_atom": -0.161, "structure_is_from": "Alexandria"}, {"formula": "ZrPd5", "space_group": "Cmmm", "share_of_atoms": 0.375, "formation_energy_eV_per_atom": -0.617, "structure_is_by_analogy": true}, {"formula": "ZrPd3", "space_group": "P6_3/mmc", "share_of_atoms": 0.25, "formation_energy_eV_per_atom": -0.847, "structure_is_from": "the Materials Project"}], "energy_above_that_mixture_meV_per_atom": -1}, "notes_on_the_results": {"notes": ["Its electrons could fill whole bands, but these overlap the next by at least 1.47 eV."]}, "run_times": {"relaxation_and_ground_state": ["The learned potential PET-OMat, first guess at the structure, which DFT may not use (8 atoms): 10 s on 4 vCPUs (AMD EPYC).", "r²SCAN single point, 10 runs: from 9 s (8 atoms, 64 k-points, spin-polarised) to 37 s (16 atoms, 196 k-points, spin-polarised, light settings) on 4 vCPUs (AMD EPYC), summing to 3.5 min.", "r²SCAN single point, 5 runs (spin-polarised): from 13 s (16 atoms, 200 k-points, light settings) to 40 s (32 atoms, 96 k-points, light settings) on 16 vCPUs (AMD EPYC), summing to 2.0 min.", "r²SCAN relaxation, 3 runs (spin-polarised): from 10 s (8 atoms, 294 k-points, 6 steps) to 24 s (16 atoms, 160 k-points, 4 steps) on 16 vCPUs (AMD EPYC), summing to 55 s.", "r²SCAN single point with band energies (8 atoms, 800 k-points, bands at 186 k-points, spin-polarised): 20 s on 16 vCPUs (AMD EPYC).", "Together these used 66 vCPU-minutes."]}}